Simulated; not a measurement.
{"formula": "Cs2NaErCl6", "space_group": "Fm-3m", "property": "Seebeck coefficient against doping and temperature", "of": {"carriers": "electrons"}, "method": {"name": "Boltzmann equation at a constant relaxation time, on HSE06's bands without spin–orbit coupling, as our own script fitted them to its levels and r²SCAN's", "program": "Our DFT code and BoltzTraP2 26.3.1", "known_error": "In our only tests with gaps over 1 eV in r²SCAN, on three oxides and TiCoSb, whose gaps reach 2.2 eV, it fell short of all 14 measured coefficients, typically by a third. Those tests were with spin–orbit coupling."}, "notes": ["BoltzTraP2 interpolated the bands from 45 k-points that symmetry leaves distinct, and misses further points near the edges by about 2 meV.", "Each mass is that of one parabolic band with as many electrons and the same conductivity or Seebeck coefficient.", "While one sign of carrier conducts, the coefficient depends on how the relaxation time changes with energy, and not on its length. The second set of values has scattering in proportion to the density of states, which in doped crystals missed measurements by more, nearly always falling short, and sometimes had the wrong sign.", "Doping only moves the Fermi level in the static crystal's bands, which is crude at 10²¹ per cm³. Phonon drag and polarons are left out, and whether the crystal can be so doped or so heated isn't calculated.", "The remaining notes are on the crystal's structure and ground state.", "Er is calculated as trivalent, with its 4f electrons held in the core, so their moment and levels are left out. Its PAW file is pslibrary's, regenerated with an added f projector that was set by agreement with VASP.", "The gap in r²SCAN+rVV10 is usually too narrow, but the 4f levels that are left out, above all Pr's and Tb's, can really lie inside a wide gap, and make the real one narrower still."], "caution": "Some of these results are doubtful; see the notes after them.", "structure": {"cell": {"a": 10.59}, "sites": [["Cs", "8c", 0.25, 0.25, 0.25], ["Na", "4a", 0, 0, 0], ["Er", "4b", 0.5, 0.5, 0.5], ["Cl", "24e", 0.2555, 0, 0]], "relaxed_in": "r²SCAN+rVV10", "starting_structure": "a calculated one from the Materials Project"}, "values": {"net_doping_per_cm3": [1e+18, 1e+19, 1e+20, 1e+21], "seebeck_coefficient_microvolt_per_K": {"300 K": [-638, -441, -248, -94], "600 K": [-734, -536, -340, -158], "900 K": [-785, -586, -389, -198]}, "seebeck_coefficient_with_scattering_by_density_of_states_microvolt_per_K": {"300 K": [-577, -380, -191, -42], "600 K": [-668, -470, -274, -97], "900 K": [-728, -530, -333, -149]}, "conductivity_over_relaxation_time_1e18_per_ohm_m_s": {"300 K": [0.02, 0.2, 2.0, 17], "600 K": [0.017, 0.17, 1.7, 15], "900 K": [0.014, 0.14, 1.4, 12]}, "fermi_level_above_the_conduction_band_bottom_eV": {"300 K": [-0.13, -0.07, 0.0, 0.1], "600 K": [-0.32, -0.2, -0.07, 0.07], "900 K": [-0.53, -0.35, -0.17, 0.02]}, "conductivity_mass_in_electron_masses": {"300 K": [1.4, 1.4, 1.4, 1.6], "600 K": [1.7, 1.7, 1.7, 1.9], "900 K": [2.0, 2.1, 2.1, 2.3]}, "seebeck_mass_in_electron_masses": {"300 K": [3.1, 3.1, 3.1, 3.3], "600 K": [3.2, 3.2, 3.2, 3.3], "900 K": [3.2, 3.2, 3.2, 3.1]}, "highest_power_factor_over_relaxation_time_1e10_W_per_m_K2_s": {"300 K": 16, "600 K": 37, "900 K": 49}, "doping_at_that_power_factor_per_cm3": {"300 K": 5e+20, "600 K": 1e+21, "900 K": 1e+21}, "seebeck_coefficient_at_that_power_factor_microvolt_per_K": {"300 K": -136, "600 K": -161, "900 K": -198}, "gap_of_these_bands_eV": 6.71}, "ground_state": {"method": "r²SCAN+rVV10", "program": "our DFT code", "energy_above_hull_meV_per_atom": 0, "magnetic_order_without_4f_moments": "none"}, "notes_on_the_results": {"notes": ["The bands are r²SCAN's, corrected by a fit to HSE06's own levels at 42 k-points. Near the edges the fit misses a point that is left out of it by about 2 meV, on average.", "The bands have a gap of 6.71 eV, against a gap of 5.85 eV in r²SCAN. The 4f electrons of Er are held in the core. That leaves out their moments, which would scatter the carriers, and their levels, which may lie in the gap and trap them.", "Within 0.3 eV of their bottom, the conduction bands have minima at Γ (one valley, shared by 3 bands) and at Γ (one valley, 0.27 eV higher).", "These bands leave out spin–orbit coupling, which our DFT code can't give with the PAW files that we made to hold 4f in the core. It would change the coefficient wherever it splits or moves a band's edge, and may well split the electrons', which several bands share. In VASP's r²SCAN, the bands have a gap of 5.77 eV with it, and a gap of 5.86 eV without.", "The highest power factor is sought among the dopings of 10¹⁷ to 10²¹ per cm³ that give the coefficient the carriers' own sign, and leave the Fermi level within 0.5 eV of the gap. At 900 K it is still rising at one of those limits."]}, "run_times": {"this_property": ["Our DFT code, r²SCAN single point, 2 runs (10 atoms): 7 s (3×3×3 k-mesh) and 7 s (5×5×5 k-mesh) on 4 vCPUs (AMD EPYC).", "Our DFT code, r²SCAN single point with band energies, 6 runs (10 atoms, 3×3×3 k-mesh): from 7 s (bands at 2 k-points) to 24 s (bands at 51 k-points) on 4 vCPUs, summing to 69 s.", "Gaussian-process model of a hybrid's correction to the bands, 3 runs: 1 s each on 4 vCPUs (AMD EPYC), summing to 3 s.", "Our DFT code, HSE06 single point with band energies, 2 runs (10 atoms, 16 k-points, light settings): 43 s (bands at 11 k-points) and 94 s (bands at 28 k-points) on 16 vCPUs (AMD EPYC).", "BoltzTraP2, band interpolation and Boltzmann transport (10 atoms, 16 bands, 45 irreducible k-points): 5 s on 4 vCPUs (AMD EPYC).", "BoltzTraP2, band interpolation and search for valleys (10 atoms, 16 bands, 45 irreducible k-points): 3 s on 4 vCPUs (AMD EPYC).", "Together these used 43 vCPU-minutes."]}}